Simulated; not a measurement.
{"formula": "TaPd3", "space_group": "I4/mmm", "property": "magnetic order and moments", "units": {"net spin moment": "μB per formula unit"}, "notes": ["The measured volume is a single paper's, mostly at room temperature, and other papers' can differ from it by 1 or 2%.", "A ground state's magnetic order is among collinear orders.", "A ground state's net spin moment is of the spins alone.", "A hybrid's magnetic order is among a few collinear orders from r²SCAN's search.", "The starting structure is a measured one from the Crystallography Open Database, with 4 atoms in the primitive cell.", "Each ground state has the lowest of a few collinear magnetic orders, which needn't be the real crystal's.", "A method without structure_from relaxed the crystal itself. Its time sums all of its runs on this crystal, with any search of magnetic orders. A method with structure_from starts from that ground state, whose runs its time leaves out, and so does one with relaxed_again_from, which then relaxes the crystal by its own method. Runs on elements and free atoms, which many crystals share, are mostly left out too. Machines differ, so like runs' times can differ severalfold. K-points are counted before symmetry."], "calculated": {"the local density approximation": [{"method": "LDA", "program": "our DFT code", "values": {"magnetic order": "none", "net spin moment": 0.0}, "volume_above_measured_percent": -2.9, "vCPU_hours": 0.067, "longest_run": "Our DFT code, LDA relaxation (4 atoms, 3,456 k-points, 4 steps): 10 s on 4 vCPUs (AMD EPYC)"}], "GGAs": [{"method": "AM05", "program": "VASP 6.6.1", "values": {"magnetic order": "none", "net spin moment": 0.0}, "volume_above_measured_percent": -1.0}, {"method": "BLYP", "program": "our DFT code", "values": {"magnetic order": "none", "net spin moment": 0.0}, "volume_above_measured_percent": 8.7, "vCPU_hours": 0.073, "longest_run": "Our DFT code, BLYP relaxation (4 atoms, 3,200 k-points, 4 steps): 11 s on 4 vCPUs (AMD EPYC)"}, {"method": "PBE", "program": "VASP 6.6.1", "values": {"magnetic order": "none", "net spin moment": 0.0}, "volume_above_measured_percent": 3.5}, {"method": "PBE", "program": "our DFT code", "values": {"magnetic order": "none", "net spin moment": 0.0}, "volume_above_measured_percent": 3.5, "vCPU_hours": 0.071, "longest_run": "Our DFT code, PBE relaxation (4 atoms, 3,456 k-points, 4 steps): 12 s on 4 vCPUs (AMD EPYC)"}, {"method": "PBEsol", "program": "our DFT code", "values": {"magnetic order": "none", "net spin moment": 0.0}, "volume_above_measured_percent": -0.6, "vCPU_hours": 0.066, "longest_run": "Our DFT code, PBEsol relaxation (4 atoms, 3,456 k-points, 4 steps): 10 s on 4 vCPUs (AMD EPYC)"}, {"method": "PBEsol", "program": "VASP 6.6.1", "values": {"magnetic order": "none", "net spin moment": 0.0}, "volume_above_measured_percent": -0.6}, {"method": "revPBE", "program": "our DFT code", "values": {"magnetic order": "none", "net spin moment": 0.0}, "volume_above_measured_percent": 5.0, "vCPU_hours": 0.074, "longest_run": "Our DFT code, revPBE relaxation (4 atoms, 3,456 k-points, 3 steps): 11 s on 4 vCPUs (AMD EPYC)"}, {"method": "RPBE", "program": "our DFT code", "values": {"magnetic order": "none", "net spin moment": 0.0}, "volume_above_measured_percent": 5.7, "vCPU_hours": 0.072, "longest_run": "Our DFT code, RPBE relaxation (4 atoms, 3,456 k-points, 4 steps): 12 s on 4 vCPUs (AMD EPYC)"}], "GGAs with dispersion forces": [{"method": "BEEF-vdW", "program": "VASP 6.6.1", "values": {"magnetic order": "none", "net spin moment": 0.0}, "volume_above_measured_percent": 5.2}, {"method": "optB86b-vdW", "program": "VASP 6.6.1", "values": {"magnetic order": "none", "net spin moment": 0.0}, "volume_above_measured_percent": 1.3}, {"method": "optB88-vdW", "program": "VASP 6.6.1", "values": {"magnetic order": "none", "net spin moment": 0.0}, "volume_above_measured_percent": 3.3}, {"method": "PBE+D3", "program": "our DFT code", "values": {"magnetic order": "none", "net spin moment": 0.0}, "volume_above_measured_percent": 0.1, "vCPU_hours": 0.071, "longest_run": "Our DFT code, PBE+D3 relaxation (4 atoms, 3,456 k-points, 4 steps): 12 s on 4 vCPUs (AMD EPYC)"}, {"method": "rev-vdW-DF2", "program": "VASP 6.6.1", "values": {"magnetic order": "none", "net spin moment": 0.0}, "volume_above_measured_percent": 1.6}, {"method": "revPBE+D3", "program": "our DFT code", "values": {"magnetic order": "none", "net spin moment": 0.0}, "volume_above_measured_percent": -1.5, "vCPU_hours": 0.072, "longest_run": "Our DFT code, revPBE+D3 relaxation (4 atoms, 3,456 k-points, 4 steps): 11 s on 4 vCPUs (AMD EPYC)"}, {"method": "rVV10", "program": "VASP 6.6.1", "values": {"magnetic order": "none", "net spin moment": 0.0}, "volume_above_measured_percent": 6.0}, {"method": "vdW-DF-cx", "program": "VASP 6.6.1", "values": {"magnetic order": "none", "net spin moment": 0.0}, "volume_above_measured_percent": -0.1}, {"method": "vdW-DF2", "program": "VASP 6.6.1", "values": {"magnetic order": "none", "net spin moment": 0.0}, "volume_above_measured_percent": 12.3}, {"method": "vdW-DF3-opt2", "program": "VASP 6.6.1", "values": {"magnetic order": "none", "net spin moment": 0.0}, "volume_above_measured_percent": 1.3}], "meta-GGAs": [{"method": "LAK", "program": "VASP 6.6.1", "values": {"magnetic order": "none", "net spin moment": 0.0}, "volume_above_measured_percent": 6.5}, {"method": "MS2", "program": "VASP 6.6.1", "values": {"magnetic order": "none", "net spin moment": 0.0}, "volume_above_measured_percent": -0.5}, {"method": "OFR2", "program": "VASP 6.6.1", "values": {"magnetic order": "none", "net spin moment": 0.0}, "volume_above_measured_percent": -0.2}, {"method": "revTPSS", "program": "VASP 6.6.1", "values": {"magnetic order": "none", "net spin moment": 0.0}, "volume_above_measured_percent": -0.5}, {"method": "r²SCAN", "program": "our DFT code", "values": {"magnetic order": "none", "net spin moment": 0.0}, "volume_above_measured_percent": 1.1, "vCPU_hours": 0.14, "longest_run": "Our DFT code, r²SCAN single point with density of states (4 atoms, 3,087 k-points): 13 s on 4 vCPUs (Intel Xeon 6975P-C)"}, {"method": "r²SCAN", "program": "VASP 6.6.1", "values": {"magnetic order": "none", "net spin moment": 0.0}, "volume_above_measured_percent": 1.1}, {"method": "r²SCAN", "program": "ABINIT 10.8.3", "values": {"magnetic order": "none", "net spin moment": 0.0}, "volume_above_measured_percent": 1.7}, {"method": "r²SCAN+D3", "program": "our DFT code", "values": {"magnetic order": "none", "net spin moment": 0.0}, "volume_above_measured_percent": -0.4, "vCPU_hours": 0.11, "longest_run": "Our DFT code, r²SCAN+D3 single point with band energies (4 atoms, 800 k-points, bands at 301 k-points): 17 s on 4 vCPUs (Intel Xeon)"}, {"method": "r²SCAN+D4", "program": "our DFT code", "values": {"magnetic order": "none", "net spin moment": 0.0}, "volume_above_measured_percent": 0.5, "vCPU_hours": 0.11, "longest_run": "Our DFT code, r²SCAN+D4 single point (8 atoms, 300 k-points, spin-polarised, light settings): 12 s on 4 vCPUs (AMD EPYC)"}, {"method": "r²SCAN+rVV10", "program": "our DFT code", "values": {"magnetic order": "none", "net spin moment": 0.0}, "volume_above_measured_percent": 0.0, "vCPU_hours": 0.22, "longest_run": "Our DFT code, r²SCAN+rVV10 relaxation (4 atoms, 3,456 k-points, 4 steps): 23 s on 16 vCPUs (Intel Xeon)"}, {"method": "r²SCAN-L", "program": "VASP 6.6.1", "values": {"magnetic order": "none", "net spin moment": 0.0}, "volume_above_measured_percent": 3.2}, {"method": "SCAN", "program": "VASP 6.6.1", "values": {"magnetic order": "none", "net spin moment": 0.0}, "volume_above_measured_percent": -0.4}], "hybrid functionals": [{"method": "B3LYP", "program": "our DFT code", "values": {"magnetic order": "none", "net spin moment": 0.0}, "volume_above_measured_percent": 5.2, "vCPU_hours": 3.4, "longest_run": "Our DFT code, B3LYP single point (4 atoms, 432 k-points, spin-polarised): 5.2 min on 16 vCPUs (Intel Xeon)"}, {"method": "HSE06", "program": "our DFT code", "values": {"magnetic order": "none", "net spin moment": 0.0}, "volume_above_measured_percent": 0.6, "vCPU_hours": 1.9, "longest_run": "Our DFT code, HSE06 relaxation (4 atoms, 432 k-points, 4 steps): 4.0 min on 16 vCPUs (Intel Xeon)"}, {"method": "HSE06", "program": "VASP 6.6.1", "qualified_as": {"magnetic order": "with moments that are too faint to trust"}, "values": {"magnetic order": "ferromagnetic", "net spin moment": 0.18}, "volume_above_measured_percent": 0.6}, {"method": "HSE06+D3", "program": "our DFT code", "values": {"magnetic order": "none", "net spin moment": 0.0}, "volume_above_measured_percent": -3.6, "vCPU_hours": 1.9, "longest_run": "Our DFT code, HSE06+D3 relaxation (4 atoms, 432 k-points, 5 steps): 2.2 min on 16 vCPUs (AMD EPYC)"}, {"method": "HSEsol", "program": "our DFT code", "values": {"magnetic order": "none", "net spin moment": 0.0}, "volume_above_measured_percent": -1.9, "vCPU_hours": 1.9, "longest_run": "Our DFT code, HSEsol relaxation (4 atoms, 432 k-points, 5 steps): 2.8 min on 16 vCPUs (AMD EPYC)"}, {"method": "PBE0", "program": "our DFT code", "values": {"magnetic order": "none", "net spin moment": 0.0}, "volume_above_measured_percent": 0.7, "vCPU_hours": 2.7, "longest_run": "Our DFT code, PBE0 relaxation (4 atoms, 432 k-points, 4 steps): 3.2 min on 16 vCPUs (Intel Xeon)"}, {"method": "r²SCAN0", "program": "our DFT code", "values": {"magnetic order": "none", "net spin moment": 0.0}, "volume_above_measured_percent": -0.6, "vCPU_hours": 2.5, "longest_run": "Our DFT code, r²SCAN0 relaxation (4 atoms, 432 k-points, 5 steps): 3.6 min on 16 vCPUs (AMD EPYC)"}, {"method": "r²SCANh", "program": "our DFT code", "values": {"magnetic order": "none", "net spin moment": 0.0}, "volume_above_measured_percent": 0.4, "vCPU_hours": 1.9, "longest_run": "Our DFT code, r²SCANh single point (4 atoms, 432 k-points, spin-polarised): 2.3 min on 16 vCPUs (Intel Xeon)"}]}}